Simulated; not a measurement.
{"formula": "Cu2ZnSnS4", "space_group": "I-4", "property": "relaxed structure and ground state", "method": {"name": "PBE+D3", "program": "dft", "in_general": "The crystal is relaxed with density functional theory in a plane-wave PAW code, using PBE+D3, with spin. That is PBE, a GGA functional, with the D3(BJ) correction for dispersion forces. DFT starts from a learned potential's guess (PET-MAD or PET-OMat) where that lies near the starting structure, and from the starting structure too where the guess goes far. A few collinear magnetic orders are tried wherever a moment survives, and the relaxation keeps the starting symmetry unless such an order lowers it. All this is at 0 K, for perfectly ordered crystals, without zero-point energy, spin–orbit coupling or a Hubbard U."}, "values": {"volume_Å3_per_atom": 19.61, "density_g_per_cm3": 4.65, "formation_energy_eV_per_atom": -0.462, "band_gap_eV": 0.16, "least_direct_gap_eV": 0.16, "magnetic_order": "none"}, "structure": {"cell": {"a": 5.393, "c": 10.79}, "sites": [["Cu", "2a", 0, 0, 0], ["Cu", "2c", 0, 0.5, 0.25], ["Zn", "2b", 0, 0, 0.5], ["Sn", "2d", 0, 0.5, 0.75], ["S", "8g", 0.2409, 0.2671, 0.3797]], "relaxed_in": "PBE+D3", "starting_structure": "a measured one from the Crystallography Open Database", "before_relaxation": {"space_group": "I-4", "cell": {"a": 5.434, "c": 10.85}, "sites": [["Cu", "2a", 0, 0, 0], ["Cu", "2c", 0, 0.5, 0.25], ["Zn", "2b", 0, 0, 0.5], ["Sn", "2d", 0, 0.5, 0.75], ["S", "8g", 0.2434, 0.2562, 0.3782]]}}, "measured": ["Measured at 293 K: a = 5.434 Å and c = 10.850 Å (Choubrac et al., Inorganic Chemistry, 2012; COD 4328658). The relaxed volume is 2.0% smaller. In the measured cell, the relaxed fractional coordinates put every atom within 0.07 Å of its measured place."], "notes_on_the_results": {"notes": ["Relaxed Cu₂ZnSnS₄: space group I-4, 8 atoms in the primitive cell, 19.61 Å³ per atom, 4.65 g/cm³", "Neighbours: Cu1 has 4 S at 2.28 Å [CuS₄ tetrahedron]. Cu2 has 4 S at 2.29 Å [CuS₄ tetrahedron, angles 104 to 112°]. Zn has 4 S at 2.33 Å [ZnS₄ tetrahedron]. Sn has 4 S at 2.45 Å [SnS₄ tetrahedron]. S has 2 Cu at 2.28 and 2.29 Å, 1 Zn at 2.33 Å and 1 Sn at 2.45 Å. The shortest Cu–Zn distance is 3.81 Å, Cu–Sn 3.81 Å, Cu–Cu 3.81 Å and Zn–Sn 3.81 Å.", "Formation energy: −0.462 eV per atom, from fcc Cu (space group Fm-3m), hcp Zn (space group P6_3/mmc), white Sn (space group I4_1/amd; PBE+D3 puts this form 49 meV per atom lower than grey Sn) and orthorhombic S₈ (space group Fddd).", "Magnetism: no moments survive from a start with parallel spins.", "Band gap (PBE+D3): 0.16 eV, direct, at Γ."]}, "run_times": {"this_calculation": ["PBE+D3 single point, 5 runs (8 atoms): from 5 s (75 k-points, spin-polarised, light settings) to 12 s (256 k-points) on 4 vCPUs (AMD EPYC), summing to 48 s.", "PBE+D3 relaxation (8 atoms, 128 k-points, 6 steps): 15 s on 4 vCPUs (AMD EPYC).", "PBE+D3 single point with band energies, 3 runs (8 atoms, 128 k-points): from 4 s (bands at 3 k-points) to 37 s (bands at 126 k-points) on 4 vCPUs (AMD EPYC), summing to 46 s.", "s-dftd3, D3 dispersion energies at several volumes (8 atoms): 1 s on 4 vCPUs (Intel Xeon).", "Together these used 7.3 vCPU-minutes."]}}